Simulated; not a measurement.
{"series": "Displacing an atom X, bonded to 3 A, in crystals AX2 of the 2H structure, with the kick's direction fixed (about 3° off [0 0 0 −1], 128° from pointing at a bonded neighbour)", "what_changes": "the crystal", "about": "These values are gathered from the members' own records, and the series may have further members that aren't given here. A pair of members is compared in the methods that have both. The methods disagree on it if two put it in opposite orders, each by more than any stated margin, and it's otherwise too close to tell if one is within that margin. Signs are counted likewise. A percentage is null where the mean size is within the margin. Agreement between methods doesn't show that they're right.", "quantities": [{"quantity": "the threshold displacement energy for any lasting damage, in eV", "methods_and_checks": ["Molecular dynamics in r²SCAN, in VASP, from rest, in cells of about 140 to 200 atoms. The damage may be among any of the crystal's elements, and not only the struck one. In crystals of this sort these thresholds haven't been checked against measurements. In oxides, the same method's least thresholds for O came out 60% and 72% under two measured ones."], "members": [{"member": "S in MoS2", "note": "This is the bulk crystal, in which the next layer stops an atom that would leave a monolayer. ", "r²SCAN": 7.93}, {"member": "S in WS2", "note": "The site that is emptied is one of W. In this direction the damage was watched three times as long as in others, since that of one kick had healed, or seemed to change, after the usual time. This is the bulk crystal, in which the next layer stops an atom that would leave a monolayer. At 42.8 eV the total energy drifted by -2.1 eV, or 5% of the kick. ", "r²SCAN": 41.0}, {"member": "Se in WSe2", "note": "The site that is emptied is one of W. This is the bulk crystal, in which the next layer stops an atom that would leave a monolayer.", "r²SCAN": 44.8}]}, {"quantity": "the threshold displacement energy for a vacancy and an interstitial, in eV", "methods_and_checks": ["Molecular dynamics in r²SCAN, in VASP, from rest, in cells of about 140 to 200 atoms. The damage may be among any of the crystal's elements, and not only the struck one. In crystals of this sort these thresholds haven't been checked against measurements. In oxides, the same method's least thresholds for O came out 60% and 72% under two measured ones."], "members": [{"member": "S in MoS2", "note": "This is the bulk crystal, in which the next layer stops an atom that would leave a monolayer. ", "r²SCAN": 7.93}, {"member": "S in WS2", "note": "The site that is emptied is one of W. In this direction the damage was watched three times as long as in others, since that of one kick had healed, or seemed to change, after the usual time. This is the bulk crystal, in which the next layer stops an atom that would leave a monolayer. At 42.8 eV the total energy drifted by -2.1 eV, or 5% of the kick. ", "r²SCAN": 41.0}, {"member": "Se in WSe2", "note": "The site that is emptied is one of W. This is the bulk crystal, in which the next layer stops an atom that would leave a monolayer.", "r²SCAN": 44.8}]}, {"quantity": "the energy stored in the relaxed damage that the weakest damaging kick leaves, in eV", "methods_and_checks": ["Single points in VASP, without spin, on the damage that r²SCAN's molecular dynamics left, relaxed in r²SCAN. The members' damage may be of different kinds. These energies haven't been checked against measurements."], "members": [{"member": "S in MoS2", "note": "This is the bulk crystal, in which the next layer stops an atom that would leave a monolayer. ", "r²SCAN": 6.01, "PBEsol": 5.63, "RPBE": 5.71, "HSE06": 6.07}, {"member": "S in WS2", "note": "The site that is emptied is one of W. In this direction the damage was watched three times as long as in others, since that of one kick had healed, or seemed to change, after the usual time. This is the bulk crystal, in which the next layer stops an atom that would leave a monolayer. At 42.8 eV the total energy drifted by -2.1 eV, or 5% of the kick. ", "r²SCAN": 9.54, "PBEsol": 9.25, "RPBE": 9.39, "HSE06": 10.26}, {"member": "Se in WSe2", "note": "The site that is emptied is one of W. This is the bulk crystal, in which the next layer stops an atom that would leave a monolayer.", "r²SCAN": 8.13, "PBEsol": 7.92, "RPBE": 8.09, "HSE06": 8.94}], "agreement": {"margin": 0.2, "all methods": {"on_each_member's_sign": {"agree": 3, "disagree": 0}, "on_each_pair's_order": {"agree": 3, "disagree": 0}}, "PBEsol against r²SCAN": {"on_each_member's_sign": {"agree": 3, "disagree": 0}, "on_each_pair's_order": {"agree": 3, "disagree": 0}, "mean_difference": -0.293, "mean_absolute_difference_as_percent_of_the_mean_size": 3.7, "mean_absolute_difference_in_changes_between_members_as_percent_of_their_mean_size": 4.8}, "RPBE against r²SCAN": {"on_each_member's_sign": {"agree": 3, "disagree": 0}, "on_each_pair's_order": {"agree": 3, "disagree": 0}, "mean_difference": -0.163, "mean_absolute_difference_as_percent_of_the_mean_size": 2.1, "mean_absolute_difference_in_changes_between_members_as_percent_of_their_mean_size": 7.4}, "HSE06 against r²SCAN": {"on_each_member's_sign": {"agree": 3, "disagree": 0}, "on_each_pair's_order": {"agree": 3, "disagree": 0}, "mean_difference": 0.53, "mean_absolute_difference_as_percent_of_the_mean_size": 6.7, "mean_absolute_difference_in_changes_between_members_as_percent_of_their_mean_size": 21.2}}}]}